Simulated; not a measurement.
{"formula": "Rb3La2PuS6", "space_group": "C2/m", "property": "band gap", "method": {"name": "HSE06, without phonons or spin–orbit coupling", "program": "dft", "known_error": "We have no test on such magnets, and in our tests on four magnetic dioxides of actinides HSE06 missed the measured gap by 0.3 eV on average."}, "notes": ["The least direct gap is taken within one spin.", "Spin–orbit coupling, which is left out, splits a partly filled f shell, and may change this gap markedly.", "Coordinates of k are in the reciprocal axes of the conventional cell.", "The remaining notes are on the crystal's structure and ground state.", "A partly filled 5f shell has several states in r²SCAN, and a calculation can end in one that is up to 0.1 eV per atom above the lowest, with another gap and another ranking of the magnetic orders.", "r²SCAN puts the filled 5f levels of plutonium too high and the empty ones too low, so the real gap may be much wider than r²SCAN's.", "r²SCAN+rVV10 can choose the wrong magnetic order, or give one to a crystal that really has none."], "caution": "The crystal's structure or ground state is in some doubt; see the notes after the results.", "values": {"band_gap_eV": 2.63, "gap_type": "indirect", "valence_top_at": "Γ", "conduction_bottom_at": "zone-boundary point k = (0.5, 0.5, −0.5)", "least_direct_gap_eV": 2.87, "least_direct_gap_at": "zone-boundary point k = (0.5, 0.5, −0.5)", "band_gap_with_spin_orbit_eV": null}, "structure": {"cell": {"a": 7.35, "b": 12.78, "c": 7.981, "beta": 107.96}, "sites": [["Rb", "2a", 0, 0, 0], ["Rb", "4g", 0, 0.3326, 0], ["La", "4h", 0, 0.1666, 0.5], ["Pu", "2d", 0, 0.5, 0.5], ["S", "4i", 0.2406, 0, 0.6993], ["S", "8j", 0.2289, 0.3367, 0.699]], "relaxed_in": "r²SCAN+rVV10", "starting_structure": "a calculated one from the Alexandria database"}, "ground_state": {"method": "r²SCAN+rVV10", "program": "dft", "energy_above_hull_meV_per_atom": 2, "band_gap_eV": 1.03, "band_gap_with_spin_orbit_eV": 0.85, "magnetic_order": "ferromagnetic", "kind_of_order_is_decided_in_this_method": false}, "notes_on_the_results": {"notes": ["Both edges belong to the majority spin.", "HSE06 with spin–orbit coupling isn't set up here for magnets. The change that the coupling makes in r²SCAN+rVV10 would leave a gap of 2.46 eV, but what it does to this partly filled shell there needn't hold in HSE06.", "The remaining notes are on the crystal's structure and ground state.", "The ground state's moments on plutonium are the spins alone, without the orbital moments that spin–orbit coupling brings. The real moments on plutonium, and their order, may be quite different, or they may vanish.", "The magnetic order is undecided, since the lowest states are too close to rank with confidence. The spins lie 7.4 Å or more apart and hardly couple, so they would be paramagnetic at all but the lowest temperatures."]}, "run_times": {"this_property": ["HSE06 single point with band energies, 2 runs (12 atoms, 3×3×3 k-mesh, bands at 7 k-points, spin-polarised): 9.8 to 25 min each on 16 vCPUs (Intel Xeon).", "PBEsol+U single point, 2 runs (12 atoms, 8 k-points, spin-polarised): 14 to 18 s each on 4 vCPUs (Intel Xeon).", "PBEsol+U search for the lowest filling of the orbitals (12 atoms, 8 k-points, spin-polarised, light settings): 2.1 min on 4 vCPUs (Intel Xeon).", "Together these used 9.5 vCPU-hours."]}}